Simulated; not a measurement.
{"formula": "Be3Mn4Ge3O12S", "space_group": "P-43n", "property": "refractive index and optical absorption", "method": {"name": "r²SCAN+U by independent particles, moved to HSE06's gap, without excitons, local fields, phonons or spin–orbit coupling", "program": "dft", "known_error": "We have no test on magnets, and in our tests on 54 other crystals with direct gaps over 1.2 eV, it missed the refractive index measured below the gap by 3% on average."}, "notes": ["In a magnet one shift for all transitions is crude, and those within an ion's own shell, which colour many such crystals, are missing. Its magnetic order, with its orbitals, has less symmetry than the given structure, and so adds to any difference between polarisations. Domains, or warmth, would average that part out.", "The onsets share the error of HSE06's gap. We have no test on such salts of divalent manganese, and in our tests on ten ionic halides without moments, to which it gave 4 to 6 eV, HSE06 was 1.1 to 2.6 eV narrower than the measured band gap.", "The remaining notes are on the crystal's structure and ground state.", "In our tests on oxides, the gap in r²SCAN with a U missed measured ones by 0.5 eV on average, and was about as often too wide as too narrow.", "r²SCAN+U can choose the wrong magnetic order, or give one to a crystal that really has none."], "caution": "Some of these results are doubtful; see the notes after them.", "structure": {"cell": {"a": 8.458}, "sites": [["Be", "6c", 0.25, 0.5, 0], ["Mn", "8e", 0.1676, 0.1676, 0.1676], ["Ge", "6d", 0.25, 0, 0.5], ["O", "24i", 0.0916, 0.3545, 0.6346], ["S", "2a", 0, 0, 0]], "relaxed_in": "r²SCAN+U (U = 1.7 eV on Mn)", "starting_structure": "a calculated one from the Materials Project"}, "values": {"refractive_index_at_long_wavelengths": 1.77, "electronic_permittivity": 3.13, "refractive_index_at_589_nm": 1.8, "abbe_number": 36, "onset_of_direct_absorption_at_1_per_μm_eV": 4.26, "onset_above_band_gap_eV": 0.18, "onset_of_direct_absorption_at_10_per_μm_eV": 5.78, "direct_absorption_at_589_nm_per_μm": 0, "efficiency_of_an_ideal_solar_cell_0.5_μm_thick_by_direct_absorption_percent": 0.0}, "ground_state": {"method": "r²SCAN+U", "program": "dft", "energy_above_hull_meV_per_atom": 0, "magnetic_order": "antiferromagnetic"}, "notes_on_the_results": {"notes": ["Every transition is moved up by 0.89 eV, which makes the least direct gap 4.11 eV, as in HSE06. The band gap in HSE06 is 4.08 eV, and without phonons nothing is absorbed between the two.", "The transition across r²SCAN+U's least direct gap, at Γ, is weak: its Kane energy 2|p|²/m is 0.74 eV, as a mean over polarisations. That is summed over the 2 transitions within about 0.03 eV of the lowest. The first transition at that point whose mean Kane energy is 1 eV or more lies 0.20 eV higher.", "Some polarisation reaches 1 per μm at 4.18 eV, and at 4.31 eV all of them do, a spread of 0.13 eV.", "Up to 11 eV, the mean ε₂, smoothed by 0.1 eV, has peaks of 2.0 at 6.3 eV and 3.0 at 8.4 eV.", "The order of its spins splits polarisations that the given structure makes alike, so the spread of the onsets is unsure, and the birefringence may owe something to that order."]}, "run_times": {"this_property": ["HSE06 single point with band energies (46 atoms, 3×3×3 k-mesh, bands at 5 k-points, spin-polarised): 92 s on 32 vCPUs (AMD EPYC).", "r²SCAN+U single point with independent-particle optics (46 atoms, 5×5×5 k-mesh, 358 bands, k·p interpolation between the k-points, spin-polarised): 4.5 min on 16 vCPUs (AMD EPYC).", "r²SCAN+U single point with independent-particle optics (46 atoms, 5×5×5 k-mesh, 1 k-point for the optics, 111 empty bands, spin-polarised): 3.0 min on 16 vCPUs (AMD EPYC).", "Together these used 2.8 vCPU-hours."]}}